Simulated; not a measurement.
{"formula": "Ag2Au4Zn9", "space_group": "P-3m1", "property": "plasma frequency and Fermi velocity", "method": {"name": "r²SCAN", "program": "The DFT code and BoltzTraP2 26.3.1", "known_error": "In our tests on 28 metals, its plasma frequencies missed the measured ones by 13% in the median and were mostly too high, most of all in the magnets Fe and FeSn, at 1.7 and 2.6 times the measured."}, "notes": ["BoltzTraP2 interpolated the bands from 100 irreducible k-points. The sums over the Fermi surface are at 300 K, without spin–orbit coupling. The plasma frequency is Drude's, unscreened. All electrons are taken to have one mean free path λ, which isn't calculated. Correlations that make electrons heavier are left out."], "values": {"plasma_frequency_eV": 6.91, "rms_fermi_velocity_1e5_m_per_s": 12.9, "resistivity_times_mean_free_path_1e-16_ohm_m2": 13.7, "lowest_plasma_frequency_eV": 4.51, "highest_plasma_frequency_eV": 7.84, "resistivity_times_mean_free_path_along_best_axis_1e-16_ohm_m2": 10.7, "resistivity_times_mean_free_path_along_worst_axis_1e-16_ohm_m2": 30.7}, "structure": {"cell": {"a": 4.412, "c": 13.962}, "sites": [["Ag", "2d", "1/3", "2/3", 0.2557], ["Au", "2d", "1/3", "2/3", 0.6332], ["Au", "2d", "1/3", "2/3", 0.8681], ["Zn", "1a", 0, 0, 0], ["Zn", "2c", 0, 0, 0.1858], ["Zn", "2c", 0, 0, 0.3752], ["Zn", "2d", "1/3", "2/3", 0.0611], ["Zn", "2d", "1/3", "2/3", 0.4488]], "relaxed_in": "r²SCAN", "starting_structure": "a calculated one from the Alexandria database"}, "ground_state": {"method": "r²SCAN", "program": "dft", "energy_above_hull_meV_per_atom": 53, "magnetic_order": "none"}, "notes_on_the_results": {"notes": ["The plasma frequency is 7.84 eV in the ab plane and 4.51 along c, with a root mean square of 6.91. On their own k-mesh, these sums have 0.17 states per eV and atom at the Fermi level.", "The resistivity times λ is 10.7 × 10⁻¹⁶ Ω m² in the ab plane and 30.7 along c, with a harmonic mean of 13.7."]}, "run_times": {"this_property": ["r²SCAN single point with band energies, 3 runs (15 atoms, 225 k-points): from 13 s (bands at 54 k-points) to 44 s (bands at 320 k-points) on 16 vCPUs (Intel Xeon), summing to 72 s.", "BoltzTraP2, band interpolation and Boltzmann transport, 2 runs (15 atoms, 9 bands): 23 s (54 irreducible k-points) and 24 s (100 irreducible k-points) on 4 vCPUs (Intel Xeon).", "Together these used 22 vCPU-minutes."]}}